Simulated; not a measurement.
{"formula": "K4Re2OCl10", "space_group": "I4/mmm", "property": "altermagnetism and spin splitting", "method": {"name": "r²SCAN+rVV10", "program": "dft", "known_error": "Its classing of a given order agreed with a second analysis for all 137 antiferromagnets in our tests, so it is as sure as the calculated order and structure."}, "notes": ["The values leave out spin–orbit coupling.", "The remaining notes are on the crystal's structure and ground state.", "Without a U, the gap in r²SCAN+rVV10 of a compound with moments on an open d shell can be several times too narrow.", "With spin–orbit coupling a gap in r²SCAN+rVV10 is usually too narrow, so it needn't be nearer the real one than the gap without.", "The magnetic orders were compared without spin–orbit coupling, which is strong on Re, and can change which is lowest.", "r²SCAN+rVV10 can choose the wrong magnetic order, or give one to a crystal that really has none."], "caution": "The crystal's structure or ground state is in some doubt; see the notes after the results.", "values": {"is_altermagnet": false, "largest_spin_moment_within_a_sphere_μB": 1.05}, "structure": {"cell": {"a": 6.945, "c": 17.648}, "sites": [["K", "4c", 0, 0.5, 0], ["K", "4d", 0, 0.5, 0.25], ["Re", "4e", 0, 0, 0.1063], ["O", "2a", 0, 0, 0], ["Cl", "4e", 0, 0, 0.2422], ["Cl", "16m", 0.2424, 0.2424, 0.112]], "relaxed_in": "r²SCAN+rVV10", "starting_structure": "a calculated one from the Materials Project"}, "ground_state": {"method": "r²SCAN+rVV10", "program": "dft", "energy_above_hull_meV_per_atom": 16, "magnetic_order": "antiferromagnetic"}, "notes_on_the_results": {"notes": ["In the calculated order, spins are opposed in all of the Re–Re pairs at 3.75 Å. The real crystal's pattern can be another.", "It isn't an altermagnet, since a translation takes one spin's atoms to the other's, which makes the two spins' bands the same at every k-point. None of the orders that were searched is one.", "The remaining notes are on the crystal's structure and ground state.", "The ground state's band edges weren't searched for again with spin–orbit coupling, so its gap with that may be too wide."]}}